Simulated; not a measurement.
{"formula": "Li2BeTiO4", "space_group": "I-4", "property": "effective masses", "method": {"name": "r²SCAN without spin–orbit coupling or phonons, as the bare bands' conductivity masses, averaged over each edge's carriers at 300 K", "program": "The DFT code and BoltzTraP2 26.3.1"}, "notes": ["A carrier's mass is the harmonic mean over directions.", "The distance to the next band is the least at one k-point, among the states within 0.1 eV of the edge.", "Coordinates of k are in the reciprocal axes of the conventional cell.", "The remaining notes are on the crystal's structure and ground state.", "In a wide-gap oxide of Ti, V, Nb, Ta, Mo or W, the gap in r²SCAN is typically 0 to 15% below the measured edge of absorption, by our tests."], "caution": "Some of these results are doubtful; see the notes after them.", "structure": {"cell": {"a": 4.393, "c": 8.058}, "sites": [["Li", "2a", 0, 0, 0], ["Li", "2c", 0, 0.5, 0.25], ["Be", "2b", 0, 0, 0.5], ["Ti", "2d", 0, 0.5, 0.75], ["O", "8g", 0.204, 0.2322, 0.6185]], "relaxed_in": "r²SCAN", "starting_structure": "a calculated one from the Alexandria database"}, "values": {"electron_mass_mₑ": 19, "electron_masses_by_direction_mₑ": {"in the ab plane": 23, "along c": 14}, "electron_density_of_states_mass_mₑ": 19, "effective_density_of_conduction_states_at_300_K_per_cm3": 2.1e+21, "conduction_bottom_at": "zone-boundary point k = (0, 0, 1)", "distance_to_the_next_conduction_band_eV": 0.07, "hole_mass_mₑ": 4.7, "hole_masses_by_direction_mₑ": {"in the ab plane": 4.4, "along c": 5.3}, "hole_density_of_states_mass_mₑ": 10, "effective_density_of_valence_states_at_300_K_per_cm3": 7.9e+20, "valence_top_at": "near k = (0.07, 0.44, 0)", "distance_to_the_next_valence_band_eV": 0.08}, "ground_state": {"method": "r²SCAN", "program": "dft", "energy_above_hull_meV_per_atom": 80, "magnetic_order": "none"}, "notes_on_the_results": {"on_the_method": {"known_error": "We have no test on bands as narrow as its electrons' and holes', whose masses depend strongly on the functional, and whose real carriers often hop as small polarons."}}, "run_times": {"this_property": ["r²SCAN single point with band energies, 5 runs (8 atoms, 128 k-points): from 8 s (bands at 1 k-point) to 30 s (bands at 320 k-points) on 4 vCPUs (Intel Xeon), summing to 89 s.", "BoltzTraP2, band interpolation and Boltzmann transport (8 atoms, 5 bands, 374 irreducible k-points): 8 s on 4 vCPUs (AMD EPYC).", "Together these used 6.5 vCPU-minutes."]}}